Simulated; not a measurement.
{"title": "The resistivity that dilute Sn adds to CuAl2", "method": "Plane-wave PAW DFT in our DFT code, at 570 eV with a Fermi–Dirac smearing of 0.1 eV. In a small cell of 96 sites, r²SCAN relaxed each defect from one or more shaken starts with no symmetry, and the lowest end was searched for lower electronic and magnetic states in each functional but LAK, which is run without spin, and only where r²SCAN finds no moment. A moment that gains under 0.01 eV is dropped. That form, and up to two within 0.2 eV of it, were then relaxed with their symmetry held in a large cell of 192 sites at the crystal's own lattice, which chose between them. The resistivity is that of a lone defect in the infinite metal, to all orders in the large cell's self-consistent potential (on 3×3×3 k-points), and is averaged over its equivalent sites and orientations. One at.% is one defect for each 100 of the crystal's atoms. PBEsol, RPBE and LAK take the same structure, scaled to their own volume of the crystal. It's the cold, dilute limit, with no phonons, clusters or Kondo effect, and with no spin–orbit coupling unless that is named.", "our tests": "In our r²SCAN tests on about ten symmetric defects in six good metals, a denser mesh or a smearing of 0.04 eV changed the resistivity by at most 2%, and a cell of half the size by at most 4% (or 5% for one very weak scatterer). On 28 impurities' places, about twice as many fresh starts of the same kinds found nothing lower by more than about 0.01 eV, but other kinds of start often did. The functionals' spread is no bound on the error. Where H, B, C, N, O, F, P, S, Cl or Ar stands for a host atom, it was also searched from farther off that site. That found a lower form or pair at about one site in five, as their records say. Other guests had that search only in a few roomy hosts. About 600 of the searched sites also had a wider search in VASP, which led to a still lower form or pair at about 4% of them, so some of the rest probably have one too.", "lab check": "This method passed its lab check on elemental metals. The main method differed from the measured residual resistivities of 67 solutes and vacancies, in 12 elemental metals, by 30% on average, where our limit for passing is 35%. The 6 vacancies were off by a factor of 1.6 on average (5 too high), and the 12 solutes in cobalt by a factor of 1.6 on average (11 too low). The worst was a magnetic solute, too low by a factor of 4.9 in r²SCAN, but within a quarter in three other functionals. The main method differed from 6 less certain values, among them Ru's only two, by a factor of 2.3 on average. We found no measurement for Rh, Ir or a compound.", "host": {"formula": "CuAl2", "structure": "θ phase", "space group": "I4/mcm (140)", "a, b and c in r²SCAN, Å": [6.001, 6.001, 4.8]}, "defects": [{"defect": "Sn on the Cu site", "the added resistivity in the dilute limit, in µΩ·cm per at.%, as a mean over directions": {"r²SCAN": 2.42, "PBEsol": 2.09, "RPBE": 2.0, "LAK": 2.48}, "the methods' range, as % of their mean": 21, "that resistivity along each axis, in r²SCAN": {"a": 2.56, "c": 2.14}, "that resistivity from the small cell, in r²SCAN": {"relaxed": 2.41, "with the host's atoms left on their sites": 3.54}, "the relaxed defect, in r²SCAN": {"nearest atoms' distances from it, Å (and those of their sites in the perfect crystal)": ["2 Cu at 2.47 (2.40)", "8 Al at 2.79 (2.56)"], "largest move of a host atom, Å": 0.24, "swelling of the crystal at a fixed number of sites, Å³, from the stress": 21.0}, "search": {"starts": 1}, "doubts": ["Some of these results are doubtful; see the notes after them."], "notes_on_the_results": {"doubts": ["In r²SCAN it lies 0.7 eV above two separate defects, Sn on the Al site and Al on the Cu site, so it's probably only metastable against parting into those."]}}, {"defect": "Sn on the Al site", "the added resistivity in the dilute limit, in µΩ·cm per at.%, as a mean over directions": {"r²SCAN": 0.923, "PBEsol": 0.812, "RPBE": 0.754, "LAK": 0.805}, "the methods' range, as % of their mean": 21, "that resistivity along each axis, in r²SCAN": {"a": 0.941, "c": 0.885}, "that resistivity from the small cell, in r²SCAN": {"relaxed": 0.908, "with the host's atoms left on their sites": 1.01}, "the relaxed defect, in r²SCAN": {"nearest atoms' distances from it, Å (and those of their sites in the perfect crystal)": ["4 Cu at 2.65 (2.60)", "1 Al at 2.75 (2.58)", "2 Al at 2.98 (2.92)", "4 Al at 3.09 (3.02)", "2 Al at 3.22 (3.14)"], "largest move of a host atom, Å": 0.17, "distance from the site's middle, Å": 0.12, "swelling of the crystal at a fixed number of sites, Å³, from the stress": 9.3, "Bader charge, e": -0.35, "host atoms' median Bader charges, e": {"Cu": -2.12, "Al": 1.06}}, "search": {"starts": 1}}], "where it sits": {"about": "Each place's energy over the lowest one's, in eV, with any host atom that it replaces returned to the crystal. Vibrations are left out, and this doesn't say how much dissolves. The energies depend on the host's chemical potentials, and are given at the two outer bounds, where one of its own point defects costs nothing. A compound that forms a second phase first can stop an eV or more short of either. A functional is left out if those defects lack it, or if in it they would form by themselves. A place that is lowest at both bounds is lowest at any composition, and otherwise these don't settle it.", "at the bound that is rich in Cu": {"on the Cu site": {"r²SCAN": 2.01, "PBEsol": 1.96, "RPBE": 1.77}, "on the Al site": {"r²SCAN": 0.0, "PBEsol": 0.0, "RPBE": 0.0}}, "at the bound that is rich in Al": {"on the Cu site": {"r²SCAN": 0.68, "PBEsol": 0.63, "RPBE": 0.63}, "on the Al site": {"r²SCAN": 0.0, "PBEsol": 0.0, "RPBE": 0.0}}, "halfway between those": {"on the Cu site": {"r²SCAN": 1.35, "PBEsol": 1.3, "RPBE": 1.2}, "on the Al site": {"r²SCAN": 0.0, "PBEsol": 0.0, "RPBE": 0.0}}}, "series": ["The resistivity of Sn in place of an atom in conductors for wiring", "The resistivity of foreign atoms on the Cu site of CuAl2", "The resistivity of foreign atoms on the Al site of CuAl2"], "structures, in r²SCAN": {"crystal": {"primitive vectors, Å": [[0.0, 0.0, -4.8004], [3.0007, -3.0007, -2.4002], [-3.0007, -3.0007, 2.4002]], "atoms, Å": ["Cu 0 0 -1.2001", "Cu 0 0 -3.6003", "Al 0.9557 -2.045 -2.4002", "Al -0.9557 -3.9564 -2.4002", "Al -0.9557 -2.045 0", "Al 0.9557 -3.9564 -4.8004"], "supercell, in primitive vectors": [[4, -2, 2], [2, -2, -2], [0, 2, -2]]}, "Sn on the Cu site": {"place in the crystal, Å": [0.0, 0.0, -1.2], "nearest atoms, from there": ["Sn 0 0 0", "Cu 0 0 -2.474", "Cu 0 0 2.474", "Al 1.001 -2.239 -1.331", "Al -1.001 -2.239 1.331", "Al 1.001 2.239 1.331", "Al 2.239 -1.001 1.331", "Al 2.239 1.001 -1.331", "Al -1.001 2.239 -1.331", "Al -2.239 1.001 1.331", "Al -2.239 -1.001 -1.331", "Cu -3.016 -3.016 0", "Cu 3.016 3.016 0", "Cu -3.016 3.016 0", "Cu 3.016 -3.016 0"]}, "Sn on the Al site": {"place in the crystal, Å": [0.956, -2.045, -2.4], "nearest atoms, from there": ["Sn -0.088 -0.088 0", "Cu -0.981 2.09 1.214", "Cu -0.981 2.09 -1.214", "Cu 2.09 -0.981 -1.214", "Cu 2.09 -0.981 1.214", "Al -2.031 -2.031 0", "Al 1.12 1.12 2.447", "Al 1.12 1.12 -2.447", "Al -1.947 0.006 2.462", "Al 0.006 -1.947 -2.462", "Al -1.947 0.006 -2.462", "Al 0.006 -1.947 2.462", "Al 3.028 1.1 0", "Al 1.1 3.028 0", "Al 1.129 -3.064 0", "Al -3.064 1.129 0", "Cu -0.945 -3.959 1.207", "Cu -0.945 -3.959 -1.207", "Cu -3.959 -0.945 1.207", "Cu -3.959 -0.945 -1.207", "Cu -0.957 2.045 -3.608", "Cu 2.045 -0.957 -3.608", "Cu -0.957 2.045 3.608", "Cu 2.045 -0.957 3.608", "Al 4.11 -1.92 0", "Al -1.92 4.11 0"]}}, "run_times": ["r²SCAN relaxation of the perfect crystal in our DFT code (6 atoms): 16 s on 8 vCPUs (AMD EPYC).", "r²SCAN relaxations from several starts, without symmetry, in our DFT code, 2 runs (96 atoms): 399 to 435 s each on 16 vCPUs (AMD EPYC, AMD EPYC 9R45).", "r²SCAN search for lower electronic states in our DFT code, 2 runs (96 atoms): 524 to 646 s each on 16 vCPUs (AMD EPYC 9755, Intel Xeon).", "PBEsol stresses of the perfect crystal, for its volume, in our DFT code (6 atoms): 25 s on 8 vCPUs (AMD EPYC).", "PBEsol search for lower electronic states in our DFT code, 2 runs (96 atoms): 332 to 447 s each on 16 vCPUs (Intel Xeon, Intel Xeon Platinum 8488C).", "RPBE stresses of the perfect crystal, for its volume, in our DFT code (6 atoms): 25 s on 8 vCPUs (AMD EPYC).", "RPBE search for lower electronic states in our DFT code, 2 runs (96 atoms): 212 to 230 s each on 16 vCPUs (Intel Xeon).", "r²SCAN relaxation in our DFT code, 2 runs (192 atoms): 245 to 381 s each on 16 vCPUs (Intel Xeon).", "r²SCAN residual resistivity in our DFT code, 6 runs (96 to 192 atoms): 84 to 388 s each on 16 vCPUs (AMD EPYC, AMD EPYC 9755, Intel Xeon 6975P-C).", "PBEsol residual resistivity in our DFT code, 2 runs (192 atoms): 331 to 353 s each on 16 vCPUs (Intel Xeon 6975P-C).", "RPBE residual resistivity in our DFT code, 2 runs (192 atoms): 335 to 339 s each on 16 vCPUs (Intel Xeon, Intel Xeon 6975P-C).", "LAK stresses of the perfect crystal, for its volume, in our DFT code (6 atoms): 29 s on 8 vCPUs (AMD EPYC).", "LAK residual resistivity in our DFT code, 2 runs (192 atoms): 539 to 544 s each on 16 vCPUs (AMD EPYC 9755, Intel Xeon).", "r²SCAN single point on the perfect supercell in our DFT code, 2 runs (96 to 192 atoms): 13 to 20 s each on 16 vCPUs (AMD EPYC).", "PBEsol single point on the perfect supercell in our DFT code (192 atoms): 22 s on 16 vCPUs (AMD EPYC).", "RPBE single point on the perfect supercell in our DFT code (192 atoms): 16 s on 16 vCPUs (AMD EPYC).", "r²SCAN stresses of the perfect crystal, for its volume, in our DFT code (6 atoms): 40 s on 8 vCPUs (AMD EPYC)."]}